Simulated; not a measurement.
{"material": "PdBi₂ on 6H-SiC(000-1)", "family": "contacts to silicon carbide", "design": {"semiconductor": "6H-SiC", "face": "(000-1)", "contact": "PdBi2"}, "name": "PdBi₂ on 6H-SiC(000-1)", "semiconductor": "6H-SiC", "semiconductor_face": "(000-1)", "contact": "PdBi2", "contact_structure": "relaxed from COD 9012855", "contact_space_group": "C2/m", "spin": "none, so any magnetic order is left out", "terminating_element": null, "segregated_element": null, "method": "Periodic cells of alternating semiconductor and contact, each with two interfaces and its own orientation of the contact, which takes the strain. The learned potential PET-MAD chose each cell's endings and arrangement. Our DFT code then relaxed all but the semiconductor's middle in r²SCAN (PAW, 480 eV). A barrier joins r²SCAN's Fermi level to the bulk's HSE06 band edges through the electrostatic potential in that middle, with spin–orbit coupling in the valence edge. It is the named face's, and the interface energy is the mean of that face's and the opposite one's. The interface energy is against the bulk semiconductor and the strained contact, whose strain energy is the learned potential's, at the chemical potentials given, which are in the middle of any range that is left free, and against the pure element for any added atoms. That with no reservoir has each cell at the potentials that favour it least, of those that the two crystals allow. A relaxation has settled once its forces are under 0.12 eV/Å and the next step promises under 0.03 eV, or once they are under 0.35 eV/Å and two steps have gained under 0.03 eV.", "check_against_measurements": {"summary": "This method failed its comparison with measurements on such contacts. Against 8 published barriers of cleanly laid or reacted contacts on bare 6H-SiC, it was 0.39 eV off (root mean square), and 0.18 eV too high on average. Seven more, on oxygen-covered 3C-SiC, were 0.71 eV too low. Over all 15, the difference between two contacts was 0.51 eV off, which is worse than the 0.41 eV of predicting none, and had the right sign in only 12 of 23 pairs that differ by 0.2 eV or more. Most compounds, and interface energies, are unchecked. The calculated gaps are 0.11 to 0.14 eV under the measured ones in Hara's thesis (Kyoto University). So these values are this method's, and aren't known to be a real contact's.", "properties": {}}, "notes": ["with one cell, the barrier is that of the arrangement found, and another search could give a different one", "on this polar face the barrier is rough, as the potential's slope in the semiconductor's middle is followed in a straight line to the face", "every interface is clean and at 0 K; the search lets the outer 3 to 4 Å of each crystal mix, which for a reactive metal can take up most or all of the contact, as that may be only 11 Å thick", "the search is short and can miss the lowest arrangement, and the barriers have no image lowering or band bending", "the k-mesh is shifted to leave out the zone's centre, so states at a band's very edge aren't sampled; a negative barrier means that the Fermi level lies in the band, and its size is rough", "VASP supplied the band edges' small steps from the k-mesh to the true extrema, and the spin–orbit shift", "the search could add or remove outer atoms, so the element that meets the contact needn't be the one that usually ends this face"], "electron_barrier_eV": 1.03, "hole_barrier_eV": 1.88, "hse06_band_gap_eV": 2.91, "interface_energy_J_per_m2": 1.08, "interface_energy_with_no_reservoir_J_per_m2": 1.77, "values_are": "means over the cells", "cells_without_a_result": 0, "barrier_standard_error_eV": 0.27, "barrier_standard_error_is": "from the 0.27 eV by which such a contact's cells usually scatter", "chemical_potentials_against_the_elements_eV": {"Si": -0.36, "C": -0.36, "Pd": -0.3, "Bi": -0.15}, "cells": [{"contact_face": "(100)", "contact_strains_percent": [-4.7, -6.8], "area_angstrom2": 65.6, "formula": "C72Bi24Pd20Si81", "electron_barrier_eV": 1.03, "hole_barrier_eV": 1.88, "interface_energy_J_per_m2": 1.08, "rough_electron_barrier_at_the_opposite_face_eV": 1.15, "k_mesh": [6, 2, 1], "largest_force_eV_per_angstrom": 0.055, "relaxation_settled": true, "thickest_mixed_layer_angstrom": 0.5, "contact_atoms": 44, "contact_atoms_over_3.6_angstrom_from_the_semiconductors": 27, "structure_from_the_learned_potential": {"lattice_angstrom": [[4.615, 2.664, 0.0], [-6.153, 10.658, 0.0], [-1.182, 2.715, 40.97]], "species": ["Bi", "Bi", "Bi", "Bi", "Bi", "Bi", "Pd", "Pd", "Pd", "Pd", "Si", "Pd", "Pd", "Pd", "Si", "Si", "Si", "Si", "Si", "Si", "Si", "Si", "C", "C", "C", "C", "C", "C", "C", "C", "Si", "Si", "Si", "Si", "Si", "Si", "Si", "Si", "C", "C", "C", "C", "C", "C", "C", "C", "Si", "Si", "Si", "Si", "Si", "Si", "Si", "Si", "C", "C", "C", "C", "C", "C", "C", "C", "Si", "Si", "Si", "Si", "Si", "Si", "Si", "Si", "C", "C", "C", "C", "C", "C", "C", "C", "Si", "Si", "Si", "Si", "Si", "Si", "Si", "Si", "C", "C", "C", "C", "C", "C", "C", "C", "Si", "Si", "Si", "Si", "Si", "Si", "Si", "Si", "C", "C", "C", "C", "C", "C", "C", "C", "Si", "Si", "Si", "Si", "Si", "Si", "Si", "Si", "C", "C", "C", "C", "C", "C", "C", "C", "Si", "Si", "Si", "Si", "Si", "Si", "Si", "Si", "C", "C", "C", "C", "C", "C", "C", "C", "Si", "Si", "Si", "Si", "Si", "Si", "Si", "Si", "C", "C", "C", "C", "C", "C", "C", "C", "Si", "Si", "Si", "Si", "Si", "Si", "Si", "Si", "Pd", "Pd", "Pd", "Pd", "Pd", "Pd", "Pd", "Bi", "Bi", "Bi", "Bi", "Bi", "Bi", "Bi", "Bi", "Bi", "Bi", "Bi", "Bi", "Pd", "Pd", "Pd", "Pd", "Pd", "Pd", "Bi", "Bi", "Bi", "Bi", "Bi", "Bi"], "cartesian_positions_angstrom": [[0.074, 5.682, -15.176], [2.55, 2.135, -14.875], [-1.634, 9.269, -14.775], [-4.77, 9.804, -14.56], [-0.603, 2.466, -14.414], [-3.142, 6.487, -13.706], [1.435, 3.858, -12.772], [-1.268, 4.628, -12.797], [-0.561, 7.416, -12.756], [4.061, 3.059, -12.493], [1.366, 6.14, -12.566], [-1.287, 10.937, -12.505], [-4.055, 11.598, -12.362], [-3.114, 8.813, -12.226], [-0.004, 1.708, -10.446], [1.523, 4.405, -10.416], [-1.552, 4.43, -10.428], [-0.025, 7.111, -10.416], [-4.598, 9.778, -10.409], [3.119, 1.81, -10.389], [-3.072, 7.15, -10.392], [-1.536, 9.796, -10.396], [-0.02, 3.51, -9.816], [0.009, 8.899, -9.801], [-1.558, 6.216, -9.785], [1.519, 6.206, -9.782], [-4.6, 11.552, -9.762], [3.061, 3.563, -9.729], [-1.518, 11.569, -9.738], [-3.063, 8.907, -9.707], [-0.008, 3.537, -7.896], [1.53, 6.212, -7.882], [-1.545, 6.216, -7.88], [0.004, 8.888, -7.88], [1.547, 0.893, -7.86], [3.074, 3.559, -7.849], [-1.528, 11.555, -7.844], [-3.071, 8.891, -7.83], [-0.008, 5.319, -7.274], [1.533, 2.666, -7.252], [1.534, 7.992, -7.264], [3.07, 5.335, -7.253], [-1.529, 7.994, -7.256], [0.005, 0.009, -7.243], [-3.069, 10.668, -7.236], [0.005, 10.658, -7.241], [-4.612, 7.991, -5.342], [-3.074, 10.662, -5.339], [-3.077, 5.329, -5.357], [-1.532, 7.991, -5.351], [-1.539, 2.67, -5.352], [-0.001, 5.326, -5.362], [0.003, 0.004, -5.344], [1.535, 2.668, -5.35], [-1.535, 11.548, -4.718], [1.54, 0.892, -4.718], [0.002, 8.88, -4.722], [-3.072, 8.881, -4.722], [1.535, 6.218, -4.728], [-1.538, 6.215, -4.728], [3.076, 3.555, -4.724], [-0.001, 3.555, -4.724], [-1.538, 11.546, -2.831], [1.538, 0.888, -2.831], [0.0, 8.882, -2.831], [-3.077, 8.882, -2.831], [1.538, 6.217, -2.831], [-1.538, 6.217, -2.831], [3.077, 3.553, -2.831], [0.0, 3.553, -2.831], [-3.077, 12.434, -2.204], [0.0, 1.776, -2.204], [-1.538, 9.77, -2.204], [-4.615, 9.77, -2.204], [0.0, 7.105, -2.204], [-3.077, 7.105, -2.204], [1.538, 4.441, -2.204], [-1.538, 4.441, -2.204], [-3.077, 12.434, -0.317], [0.0, 1.776, -0.317], [-1.538, 9.77, -0.317], [-4.615, 9.77, -0.317], [0.0, 7.105, -0.317], [-3.077, 7.105, -0.317], [1.538, 4.441, -0.317], [-1.538, 4.441, -0.317], [-4.615, 7.993, 0.307], [-3.077, 10.658, 0.307], [-3.077, 5.329, 0.307], [-1.538, 7.993, 0.307], [-1.538, 2.664, 0.307], [0.0, 5.329, 0.307], [0.0, 0.0, 0.307], [1.538, 2.664, 0.307], [-4.615, 7.993, 2.2], [-3.077, 10.658, 2.2], [-3.077, 5.329, 2.2], [-1.538, 7.993, 2.2], [-1.538, 2.664, 2.2], [0.0, 5.329, 2.2], [0.0, 0.0, 2.2], [1.538, 2.664, 2.2], [-3.077, 12.434, 2.831], [0.0, 1.776, 2.831], [-1.538, 9.77, 2.831], [-4.615, 9.77, 2.831], [0.0, 7.105, 2.831], [-3.077, 7.105, 2.831], [1.538, 4.441, 2.831], [-1.538, 4.441, 2.831], [-3.08, 12.434, 4.723], [-0.001, 1.774, 4.725], [-1.539, 9.772, 4.711], [-4.618, 9.77, 4.717], [0.004, 7.1, 4.711], [-3.074, 7.105, 4.711], [1.539, 4.434, 4.723], [-1.537, 4.435, 4.717], [-1.544, 11.549, 5.35], [1.536, 0.885, 5.36], [0.0, 8.88, 5.326], [-3.076, 8.885, 5.338], [1.54, 6.208, 5.35], [-1.534, 6.212, 5.337], [3.078, 3.551, 5.364], [-0.002, 3.549, 5.36], [-0.004, 8.876, 7.196], [-3.078, 8.884, 7.216], [-1.534, 6.209, 7.215], [-1.546, 11.549, 7.235], [1.54, 6.204, 7.234], [-0.002, 3.55, 7.251], [-4.616, 11.541, 7.25], [3.082, 3.552, 7.257], [1.535, 7.986, 7.818], [-0.004, 10.653, 7.819], [-1.541, 7.988, 7.823], [1.541, 2.662, 7.87], [-0.0, 5.326, 7.886], [-3.076, 10.654, 7.886], [-6.15, 10.653, 7.907], [-1.538, 2.664, 7.906], [1.523, 7.995, 9.686], [-0.002, 10.638, 9.688], [-1.548, 7.984, 9.698], [1.552, 2.668, 9.753], [-0.006, 5.335, 9.788], [-3.07, 10.643, 9.789], [-6.14, 10.651, 9.816], [-1.533, 2.672, 9.815], [-0.019, 8.866, 10.305], [-1.572, 6.221, 10.338], [-3.086, 8.843, 10.34], [1.528, 6.251, 10.412], [0.022, 3.557, 10.422], [-1.51, 11.512, 10.413], [1.558, 0.898, 10.422], [3.084, 3.552, 10.433], [0.151, 8.965, 12.184], [-1.933, 6.262, 12.192], [-3.232, 8.508, 12.195], [1.504, 6.615, 12.266], [-1.209, 11.307, 12.271], [0.316, 3.444, 12.296], [1.609, 1.208, 12.296], [2.817, 3.398, 12.318], [-0.32, 7.11, 13.652], [-1.691, 9.474, 13.658], [-1.302, 4.46, 13.675], [-4.476, 9.958, 13.676], [-0.202, 1.653, 13.772], [1.558, 4.861, 13.822], [-2.702, 12.233, 13.826], [-2.118, 7.636, 15.915], [-0.755, 10.848, 15.975], [1.337, 7.192, 15.984], [-0.074, 3.938, 16.145], [-4.297, 11.257, 16.158], [3.211, 3.599, 16.203], [-2.783, 9.596, 19.002], [1.276, 2.506, 19.144], [-0.752, 6.064, 19.034], [-1.49, 12.714, 19.666], [2.599, 5.646, 19.692], [0.569, 9.189, 19.633], [-3.638, 11.488, 21.017], [0.465, 4.403, 21.054], [-1.556, 7.962, 21.04], [-4.249, 8.761, 21.365], [-0.186, 1.628, 21.434], [-2.221, 5.232, 21.397], [-1.796, 10.222, 22.715], [2.3, 3.057, 22.753], [0.266, 6.64, 22.75], [-5.084, 10.621, 23.382], [-1.018, 3.545, 23.352], [-3.079, 7.099, 23.352]]}, "structure_relaxed_in_r2scan": {"lattice_angstrom": [[4.615, 2.664, 0.0], [-6.153, 10.658, 0.0], [-1.335, 2.594, 40.925]], "species": ["Bi", "Bi", "Bi", "Bi", "Bi", "Bi", "Pd", "Pd", "Pd", "Pd", "Si", "Pd", "Pd", "Pd", "Si", "Si", "Si", "Si", "Si", "Si", "Si", "Si", "C", "C", "C", "C", "C", "C", "C", "C", "Si", "Si", "Si", "Si", "Si", "Si", "Si", "Si", "C", "C", "C", "C", "C", "C", "C", "C", "Si", "Si", "Si", "Si", "Si", "Si", "Si", "Si", "C", "C", "C", "C", "C", "C", "C", "C", "Si", "Si", "Si", "Si", "Si", "Si", "Si", "Si", "C", "C", "C", "C", "C", "C", "C", "C", "Si", "Si", "Si", "Si", "Si", "Si", "Si", "Si", "C", "C", "C", "C", "C", "C", "C", "C", "Si", "Si", "Si", "Si", "Si", "Si", "Si", "Si", "C", "C", "C", "C", "C", "C", "C", "C", "Si", "Si", "Si", "Si", "Si", "Si", "Si", "Si", "C", "C", "C", "C", "C", "C", "C", "C", "Si", "Si", "Si", "Si", "Si", "Si", "Si", "Si", "C", "C", "C", "C", "C", "C", "C", "C", "Si", "Si", "Si", "Si", "Si", "Si", "Si", "Si", "C", "C", "C", "C", "C", "C", "C", "C", "Si", "Si", "Si", "Si", "Si", "Si", "Si", "Si", "Pd", "Pd", "Pd", "Pd", "Pd", "Pd", "Pd", "Bi", "Bi", "Bi", "Bi", "Bi", "Bi", "Bi", "Bi", "Bi", "Bi", "Bi", "Bi", "Pd", "Pd", "Pd", "Pd", "Pd", "Pd", "Bi", "Bi", "Bi", "Bi", "Bi", "Bi"], "cartesian_positions_angstrom": [[0.247, 5.67, -15.167], [2.796, 2.345, -15.156], [-1.53, 9.021, -15.154], [-4.623, 9.744, -14.525], [-0.232, 2.312, -13.821], [-3.1, 6.565, -13.717], [1.797, 3.956, -12.783], [-1.128, 4.727, -12.787], [-0.499, 7.487, -12.769], [4.517, 2.696, -12.293], [1.476, 6.233, -12.622], [-1.112, 10.512, -12.748], [-3.734, 11.665, -12.682], [-3.182, 8.816, -12.14], [-0.019, 1.68, -10.412], [1.526, 4.406, -10.435], [-1.561, 4.439, -10.44], [-0.042, 7.132, -10.434], [-4.673, 9.812, -10.393], [3.068, 1.771, -10.431], [-3.103, 7.153, -10.363], [-1.536, 9.821, -10.443], [-0.031, 3.507, -9.835], [-0.013, 8.902, -9.781], [-1.571, 6.223, -9.792], [1.502, 6.213, -9.793], [-4.617, 11.557, -9.71], [3.038, 3.544, -9.726], [-1.555, 11.556, -9.715], [-3.087, 8.928, -9.734], [-0.021, 3.534, -7.908], [1.518, 6.215, -7.897], [-1.559, 6.219, -7.889], [-0.012, 8.892, -7.88], [1.529, 0.894, -7.841], [3.056, 3.551, -7.857], [-1.55, 11.552, -7.847], [-3.09, 8.901, -7.852], [-0.019, 5.32, -7.277], [1.516, 2.67, -7.235], [1.521, 7.993, -7.26], [3.056, 5.333, -7.254], [-1.549, 7.997, -7.255], [-0.014, 0.005, -7.225], [-3.086, 10.665, -7.217], [-0.006, 10.662, -7.236], [-4.62, 7.994, -5.347], [-3.083, 10.66, -5.336], [-3.086, 5.328, -5.361], [-1.544, 7.994, -5.356], [-1.549, 2.669, -5.358], [-0.01, 5.325, -5.368], [-0.009, 0.003, -5.342], [1.525, 2.669, -5.347], [-1.542, 11.547, -4.711], [1.531, 0.892, -4.712], [-0.006, 8.881, -4.72], [-3.08, 8.881, -4.714], [1.527, 6.217, -4.726], [-1.545, 6.216, -4.726], [3.067, 3.557, -4.717], [-0.011, 3.555, -4.719], [-1.538, 11.546, -2.831], [1.538, 0.888, -2.831], [0.0, 8.882, -2.831], [-3.077, 8.882, -2.831], [1.538, 6.217, -2.831], [-1.538, 6.217, -2.831], [3.077, 3.553, -2.831], [0.0, 3.553, -2.831], [-3.077, 12.434, -2.204], [0.0, 1.776, -2.204], [-1.538, 9.77, -2.204], [-4.615, 9.77, -2.204], [0.0, 7.105, -2.204], [-3.077, 7.105, -2.204], [1.538, 4.441, -2.204], [-1.538, 4.441, -2.204], [-3.077, 12.434, -0.317], [0.0, 1.776, -0.317], [-1.538, 9.77, -0.317], [-4.615, 9.77, -0.317], [0.0, 7.105, -0.317], [-3.077, 7.105, -0.317], [1.538, 4.441, -0.317], [-1.538, 4.441, -0.317], [-4.615, 7.993, 0.307], [-3.077, 10.658, 0.307], [-3.077, 5.329, 0.307], [-1.538, 7.993, 0.307], [-1.538, 2.664, 0.307], [0.0, 5.329, 0.307], [0.0, 0.0, 0.307], [1.538, 2.664, 0.307], [-4.615, 7.993, 2.2], [-3.077, 10.658, 2.2], [-3.077, 5.329, 2.2], [-1.538, 7.993, 2.2], [-1.538, 2.664, 2.2], [0.0, 5.329, 2.2], [0.0, 0.0, 2.2], [1.538, 2.664, 2.2], [-3.077, 12.434, 2.831], [0.0, 1.776, 2.831], [-1.538, 9.77, 2.831], [-4.615, 9.77, 2.831], [0.0, 7.105, 2.831], [-3.077, 7.105, 2.831], [1.538, 4.441, 2.831], [-1.538, 4.441, 2.831], [-3.082, 12.436, 4.724], [-0.003, 1.776, 4.726], [-1.542, 9.774, 4.714], [-4.62, 9.772, 4.719], [0.0, 7.102, 4.714], [-3.077, 7.107, 4.714], [1.536, 4.437, 4.724], [-1.54, 4.437, 4.719], [-1.547, 11.55, 5.349], [1.534, 0.886, 5.358], [-0.004, 8.881, 5.326], [-3.08, 8.886, 5.338], [1.537, 6.21, 5.348], [-1.537, 6.215, 5.338], [3.076, 3.554, 5.361], [-0.006, 3.552, 5.358], [-0.01, 8.879, 7.202], [-3.081, 8.887, 7.222], [-1.538, 6.215, 7.221], [-1.551, 11.551, 7.238], [1.535, 6.208, 7.238], [-0.008, 3.555, 7.252], [-4.619, 11.542, 7.253], [3.079, 3.556, 7.258], [1.53, 7.992, 7.814], [-0.008, 10.656, 7.816], [-1.546, 7.992, 7.831], [1.535, 2.665, 7.86], [-0.005, 5.331, 7.884], [-3.08, 10.657, 7.886], [-6.155, 10.654, 7.901], [-1.544, 2.668, 7.9], [1.515, 8.0, 9.683], [-0.01, 10.641, 9.685], [-1.552, 7.991, 9.718], [1.541, 2.67, 9.74], [-0.016, 5.341, 9.796], [-3.078, 10.645, 9.799], [-6.147, 10.653, 9.819], [-1.541, 2.678, 9.817], [-0.021, 8.873, 10.308], [-1.581, 6.224, 10.346], [-3.097, 8.848, 10.349], [1.52, 6.26, 10.409], [0.014, 3.561, 10.415], [-1.514, 11.513, 10.413], [1.547, 0.903, 10.417], [3.072, 3.554, 10.42], [0.148, 8.976, 12.194], [-1.94, 6.218, 12.199], [-3.291, 8.548, 12.203], [1.485, 6.652, 12.26], [-1.191, 11.287, 12.268], [0.326, 3.423, 12.281], [1.58, 1.24, 12.284], [2.782, 3.383, 12.293], [-0.366, 7.093, 13.669], [-1.741, 9.456, 13.676], [-1.277, 4.418, 13.688], [-4.519, 10.023, 13.705], [-0.274, 1.634, 13.75], [1.539, 4.895, 13.789], [-2.694, 12.216, 13.792], [-2.096, 7.578, 16.005], [-0.704, 10.817, 15.939], [1.345, 7.209, 15.967], [-0.022, 3.901, 16.158], [-4.155, 11.187, 16.241], [3.221, 3.557, 16.192], [-2.696, 9.583, 18.98], [1.339, 2.54, 19.103], [-0.698, 6.112, 19.034], [-1.434, 12.758, 19.661], [2.661, 5.698, 19.643], [0.625, 9.216, 19.632], [-3.592, 11.485, 20.967], [0.541, 4.451, 21.016], [-1.544, 7.945, 21.049], [-4.208, 8.791, 21.375], [-0.121, 1.714, 21.392], [-2.134, 5.232, 21.408], [-1.77, 10.214, 22.69], [2.354, 3.07, 22.684], [0.313, 6.66, 22.751], [-5.099, 10.65, 23.325], [-0.869, 3.606, 23.409], [-3.046, 7.102, 23.364]]}}], "notes_on_the_results": {"notes": ["the search could add or remove atoms at the chemical potentials given, as if from a reservoir, and the interface energy includes what that gained; had the two crystals been their only source, with pure elements left over, the same cells would give 1.77 J/m², or less if those elements reacted in turn"]}, "run_times": ["structure search with the learned potential PET-MAD, 4 runs (189 to 197 atoms): 880 to 1,244 s each on 16 vCPUs (AMD EPYC).", "r²SCAN relaxation in our DFT code (197 atoms): 578 s on 16 vCPUs (Intel Xeon).", "r²SCAN single point in our DFT code (197 atoms): 1,229 s on 16 vCPUs (Intel Xeon)."]}